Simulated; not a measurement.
{"formula": "MnTaO4", "space_group": "P-1", "property": "dielectric response", "method": {"name": "r²SCAN+U (U = 1.7 eV on Mn) finite displacements for the vibrations and the Born charges, by forces and Berry phases, and HSE06 perturbation theory for the electronic permittivity, at 0 K, in its magnetic order", "program": "dft", "known_error": "In our tests of this method on magnetic insulators in which HSE06 gave a value, most of them with a U, the electronic permittivity was typically 5% from the measured one (12 crystals, whose mean errors reached 10%), and the static one typically 7% (15, many measured at room temperature, whose mean errors reached 21%)."}, "notes": ["Perturbation theory here doesn't take r²SCAN with spin, so the electronic permittivity is HSE06's, on the same structure.", "The indices and the reflectance, at normal incidence, hold well below the gap and above the vibrations, and the polarisability is by Clausius and Mossotti's relation. A single permittivity is a mean over directions, and the single index and the reflectance follow from the mean electronic permittivity. The principal indices are listed lowest first, and the birefringence is their spread.", "Tensors have x along a and y in the plane of a and b, and a Born tensor is that of the atom at its site's listed position, with a row for each direction of the field. An element's sites are numbered in the structure's order.", "The listed frequencies are harmonic, at Γ and transverse, with each degenerate set given once. Stability away from Γ wasn't calculated.", "The values leave out spin–orbit coupling.", "The remaining notes are on the crystal's structure and ground state.", "In our tests on oxides, the gap in r²SCAN with a U missed measured ones by 0.5 eV on average, and was about as often too wide as too narrow.", "r²SCAN+U can choose the wrong magnetic order, or give one to a crystal that really has none."], "caution": "Some of these results are doubtful; see the notes after them.", "values": {"static_permittivity": 20.9, "electronic_permittivity": 5.1, "ionic_permittivity": 15.8, "refractive_index": 2.26, "principal_refractive_indices": [2.075, 2.29, 2.396], "birefringence": 0.321, "reflectance_below_the_gap": 0.149, "electronic_polarisability_Å3_per_formula_unit": 9.14, "static_permittivity_tensor": [[17.5, -3.7, 0.8], [-3.7, 25.8, -0.5], [0.8, -0.5, 19.3]], "electronic_permittivity_tensor": [[5.0, -0.34, -0.32], [-0.34, 5.48, -0.44], [-0.32, -0.44, 4.81]], "born_charges_e": [{"site": "Mn", "mean": 3.79, "tensor": [[3.88, -0.21, -0.39], [-0.17, 4.0, -0.37], [-0.21, -0.65, 3.5]]}, {"site": "Ta", "mean": 6.69, "tensor": [[6.04, -0.7, -0.19], [-0.71, 7.64, -0.64], [-0.38, -0.12, 6.38]]}, {"site": "O1", "mean": -2.56, "tensor": [[-2.45, 0.99, 1.26], [0.94, -2.51, -0.16], [1.3, -0.26, -2.71]]}, {"site": "O2", "mean": -2.61, "tensor": [[-2.81, 1.51, -1.27], [1.52, -2.83, 0.68], [-1.27, 0.64, -2.18]]}, {"site": "O3", "mean": -2.74, "tensor": [[-2.53, -1.01, 1.07], [-0.9, -2.97, -0.43], [1.0, -0.24, -2.71]]}, {"site": "O4", "mean": -2.58, "tensor": [[-2.13, -0.58, -0.47], [-0.68, -3.33, 0.92], [-0.43, 0.63, -2.27]]}], "infrared_active_frequencies_cm-1": [172, 197, 232, 250, 277, 320, 356, 381, 430, 464, 510, 531, 597, 623, 788], "permittivity_that_each_adds": [2.23, 2.15, 0.25, 1.81, 2.53, 0.23, 1.49, 0.35, 0.88, 1.14, 0.81, 0.96, 0.24, 0.67, 0.05], "other_optical_frequencies_cm-1": [106, 147, 158, 211, 223, 271, 304, 324, 347, 412, 428, 433, 479, 517, 614, 638, 672, 812], "highest_polar_longitudinal_frequency_cm-1": 866}, "structure": {"cell": {"a": 4.668, "b": 5.002, "c": 5.707, "alpha": 87.1, "beta": 85.89, "gamma": 88.27}, "sites": [["Mn", "2i", 0.0005, 0.2466, 0.3441], ["Ta", "2i", 0.4879, 0.2529, 0.8309], ["O", "2i", 0.2267, 0.9168, 0.388], ["O", "2i", 0.2323, 0.4354, 0.6327], ["O", "2i", 0.2748, 0.4205, 0.1206], ["O", "2i", 0.2801, 0.933, 0.8966]], "relaxed_in": "r²SCAN+U (U = 1.7 eV on Mn)", "starting_structure": "a calculated one from the Materials Project"}, "ground_state": {"method": "r²SCAN+U", "program": "dft", "energy_above_hull_meV_per_atom": 0, "magnetic_order": "antiferromagnetic"}, "notes_on_the_results": {"notes": ["Of the 15.8 that the ions add to the mean permittivity, 2.53 comes from the vibration at 277 cm⁻¹ (kinetic energy 76% O and 17% Ta), 2.23 from that at 172 cm⁻¹ (50% Mn, 27% Ta and 23% O) and 2.15 from that at 197 cm⁻¹ (50% Mn, 31% O and 20% Ta). The polar vibrations' mean frequency, weighted by what each adds and taken over inverse squares, is 260 cm⁻¹.", "The lowest optical vibration's kinetic energy is 90% Ta, and the highest one's 99% O.", "Where the gap without exact exchange is narrow or closed, as it is here, HSE06's electronic permittivity can be far off.", "The structure's symmetry forbids piezoelectricity.", "For comparison, the crystal was relaxed again and calculated wholly in PBEsol, with a U of 3.9 eV on Mn. Its volume there is 0.1% smaller. Its gap on the k-mesh is then 1.20 eV. That gives a mean electronic permittivity of 6.37 and a static one of 22.2, with the lowest vibration at 105 cm⁻¹. That relaxation, and any run in PBEsol with phonons or Berry phases, count in this record's times, but not in its values."]}, "run_times": {"this_property": ["r²SCAN+U finite-difference Γ-point phonons with their ground state (24 atoms, 100 k-points, spin-polarised): 18 min on 16 vCPUs (Intel Xeon).", "r²SCAN+U single point with Berry-phase polarisation, 37 runs (24 atoms, 6×6×6 k-mesh, spin-polarised): 54 s to 3.1 min each on 16 vCPUs (Intel Xeon), summing to 64 min.", "HSE06 single point (24 atoms, 36 k-points, spin-polarised): 9.9 min on 16 vCPUs (Intel Xeon).", "HSE06 DFPT permittivity and Born charges with their ground state (24 atoms, 36 k-points, further k-points of its own for the field's response, spin-polarised): 12 min on 32 vCPUs (Intel Xeon).", "PBEsol+U single point, 5 runs (24 atoms, spin-polarised): from 10 s (3×3×3 k-mesh, light settings) to 39 s (48 k-points) on 4 vCPUs, summing to 1.9 min.", "PBEsol+U search for the lowest filling of the orbitals, 2 runs (24 atoms, 12 k-points, spin-polarised, light settings): 4 to 9 s each on 4 vCPUs.", "PBEsol+U relaxation (24 atoms, 48 k-points, spin-polarised, 6 steps): 30 s on 4 vCPUs (AMD EPYC 9R45).", "PBEsol+U single point with band energies, 3 runs (24 atoms, 180 k-points, spin-polarised): from 47 s (bands at 15 k-points) to 2.4 min (bands at 112 k-points) on 4 vCPUs (Intel Xeon), summing to 5.0 min.", "PBEsol+U DFPT Γ-point phonons, permittivity and Born charges with their ground state (24 atoms, 100 k-points, further k-points of its own for the field's response, spin-polarised): 6.3 min on 16 vCPUs (Intel Xeon).", "Together these used 33 vCPU-hours."]}}